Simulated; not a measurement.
{"fragment": "RhCl", "formula": "RhCl", "covered_by": "O*, 8 in the cell, or 7.5 a nm²", "face": "Rh(211)", "about": "Part of a network of reactions for the thermal atomic layer deposition of Rh on itself. The slab was cut from the crystal at rev-vdW-DF2's lattice (a = 3.811 Å), and is 8.4 Å thick, with its lowest 50% of atoms held. It has (111) terraces three atoms wide, between (100) steps. In rev-vdW-DF2's tests of this slab with Cl, CO and an adatom, a finer k-mesh than the energies' moved an energy of adsorption by up to 0.02 eV (1.3%), a wider cell (where the site was the same) by 0.006 eV (0.4%), and more held layers by 0.03 eV (1.7%), where the percentages are of those energies' mean size. The clean slab has no moment in rev-vdW-DF2, but r²SCAN+rVV10 has a magnetic state that is 2 meV an atom lower, which isn't used.", "method": "Plane-wave PAW DFT in our DFT code. rev-vdW-DF2 made the structures and vibrations, from starts that learned potentials proposed, and r²SCAN+rVV10, optB88-vdW and RPBE are single points on those structures. optB88-vdW is close kin to rev-vdW-DF2, so their agreement shows little. RPBE has no dispersion, so it binds large fragments too weakly, to the slab and to each other. A star marks what is adsorbed. Energies are electronic, with no zero-point energy unless they say so. PET-MAD ran with D3 dispersion. The slab is Rh72, with its lowest 36 atoms held, in a cell of 1.07 nm² by 25 Å, with a dipole correction. Its k-mesh is 2×2 shifted for structures and 3×3 for energies, which are extrapolated from a Gaussian smearing of 0.2 eV. Each energy had a search for lower electronic states. rev-vdW-DF2's also tested for a magnet, and the other methods have spin only where it found one. In a bond or a structure the slab's atoms are marked (s) and the layer's (l), and z is from the slab's highest atom under the layer alone. Atoms count as bonded within 1.22 times the sum of their covalent radii plus 0.1 Å, and hollows of different stacking aren't told apart. Wavenumbers are with the slab held still, so by the reduced mass the stretch of a bond to one of its atoms is too low, by up to about half where that atom is much the lighter. The layer is held still too, so the stretch of a heavy atom's bond to one of its light atoms can be several times too low. The layer's copies are spectators, and whatever the equation names is added to them. Every structure has that same count, which stay whole on the slab but are arranged anew, and its energy is taken against the layer alone, as its own search arranged it, which needn't be the lowest way. What is added can squeeze the spectators into the rest of a small cell, which can cost more than on a wide face at this coverage. Only a metal atom that is added, bare or in a complex, may bond to spectators, and not if one of its ligands is their like. Any other bond to one counts as another species, and so as another step. Whether such a layer would form, or last at a process's temperature, isn't tested here.", "the_layer_alone_in_rev-vdW-DF2": {"copies_by_their_bonds": {"O to 3 Rh": 8}}, "known_errors": ["Against 9 binding energies of H, O and small molecules on Ru, Rh and Ir, derived from measurements, the mean absolute error was 0.33 eV (29% of the mean size) in rev-vdW-DF2, 0.49 (43%) in r²SCAN+rVV10, 0.33 (29%) in optB88-vdW and 0.29 (25%) in RPBE. In rev-vdW-DF2, all of them were too strong. RPBE's error is mostly that of NH₃ and two alkanes, which it binds too weakly or not at all. In rev-vdW-DF2, 7 differences between them of over 0.2 eV (0.61 on average) were 25% off, and 100% had the right sign. So rev-vdW-DF2 missed our pass mark (0.2 eV and 25%, with differences under 50% off and 85% right in sign). Trends between faces are barely tested. No measured case had a halogen, a precursor or a large ligand, or was on Mo or a compound.", "In all 26 whole reactions that were checked against tabulated enthalpies (of metal halides, carbonyls and RuO₄), all four methods put the way from the gaseous precursor to the film too far uphill, by a mean 1.6 to 1.9 eV a molecule (47% to 57% of the mean size). Their spread doesn't show this error, and how it's shared among the steps is unknown.", "That check is of clean faces. Among spectators only two values were checked, water's binding among O on Ru and CO's barrier to burning among O on Rh (with 0.44 of a layer, against the measured 0.5), and the mean absolute error was 0.18 eV (20% of the mean size) in rev-vdW-DF2, 0.33 (37%) in r²SCAN+rVV10, 0.18 (21%) in optB88-vdW and 0.27 (30%) in RPBE. These are too few for a pass.", "A lower arrangement may exist. A fragment that is no step's reactant has seldom had such a start.", "Of 161 random states and tops on covered faces, a search twice as long from another seed found one lower by over 0.1 eV for 29 (18%), by 1.12 eV at most, and only a higher one for 25. It found one for 1 of the 2 that had none.", "In 14 random cases with no spin in the narrower cells, VASP's r²SCAN+rVV10 gave the saddles' heights over their two ends within 0.008 eV of this program's on average (1.0% of their mean size), and 0.04 eV at worst."], "search": "The learned potential PET-MAD relaxed 68 starts, and then 32 changes to the lowest. Another learned potential relaxed the lowest again. DFT relaxed 5 of the proposed structures.", "reaction": "Rh(solid) + HCl(g) → RhCl* + 0.5 H2(g)", "its_energy_eV": {"covered": {"rev-vdW-DF2": -0.52, "r²SCAN+rVV10": -0.64, "optB88-vdW": -0.6, "RPBE": -0.16, "range": "0.48 eV, 100% of their mean size (0.12 eV without RPBE)", "signs": "agree"}, "clean": {"rev-vdW-DF2": -1.17, "r²SCAN+rVV10": -1.38, "optB88-vdW": -1.2, "RPBE": -0.76}}, "rise_from_the_clean_face_eV": {"rev-vdW-DF2": 0.65, "r²SCAN+rVV10": 0.74, "optB88-vdW": 0.59, "RPBE": 0.6, "range": "0.15 eV, 23% of their mean size (0.15 eV without RPBE)", "signs": "agree"}, "in_rev-vdW-DF2": {"bonded": "Rh to 3 Rh; Cl to 1 Rh; Rh to a spectator's O", "bonded_on_the_clean_face": "Rh to 5 Rh; Cl to 2 Rh", "bonds_to_the_slab_Å": {"Rh1–Rh(s)": [2.56, 2.58, 2.66], "Cl2–Rh(s)": [2.42]}, "own_bonds_Å": {"Rh1–Cl2": 2.32}, "bader_charge_e": 0.11, "bader_charges_e": {"Rh1": 0.51, "Cl2": -0.39}, "work_function_eV": {"the_layer_alone": 5.71, "with_it": 6.0}, "wavenumbers_cm-1": "82 140 164 180 203 290", "to_the_nearest_spectators_Å": ["Rh1–O(l) 1.92", "Rh1–O(l) 3.00", "Cl2–O(l) 3.68"], "structure_Å": "Rh1 0.00 0.00 0.77; Cl2 2.19 -0.52 1.31; Rh(s) 0.44 -0.58 -1.71; Rh(s) 0.79 1.93 -0.88; Rh(s) -0.89 -2.22 -0.15; Rh(s) 2.90 0.27 -0.86; O(l) -1.72 0.72 0.31; O(l) -0.10 2.99 0.55; O(l) 3.37 -3.80 0.14"}, "run_times": ["a search for a fragment's layers with the learned potential PET-MAD (97 atoms): 5,657 s on 16 vCPUs (AMD EPYC).", "anneals by molecular dynamics, and relaxations with a learned potential, and not DFT (80 atoms): 47 s on one shared H100.", "relaxations with a learned potential, and not DFT, 2 runs (80 to 82 atoms): 1 to 2 s each on one shared H100.", "rev-vdW-DF2 relaxation of a slab in our DFT code, 10 runs (80 to 82 atoms): 91 to 293 s each on 16 vCPUs (AMD EPYC, Intel Xeon).", "rev-vdW-DF2 single point on a slab in our DFT code, with a search for lower electronic states, 3 runs (80 to 82 atoms): 40 to 1,023 s each on 16 vCPUs (AMD EPYC, Intel Xeon).", "a search for a fragment's poses with the learned potential PET-MAD (74 atoms): 169 s on 16 vCPUs (AMD EPYC).", "a search for a fragment's poses among spectators with the learned potential PET-MAD (82 atoms): 252 s on 16 vCPUs (Intel Xeon).", "r²SCAN+rVV10 single point on a slab in our DFT code, with a search for lower electronic states, 2 runs (80 to 82 atoms): 245 to 257 s each on 16 vCPUs (AMD EPYC).", "optB88-vdW single point on a slab in our DFT code, with a search for lower electronic states, 2 runs (80 to 82 atoms): 61 to 72 s each on 16 vCPUs (AMD EPYC).", "RPBE single point on a slab in our DFT code, with a search for lower electronic states, 2 runs (80 to 82 atoms): 46 to 49 s each on 16 vCPUs (AMD EPYC).", "rev-vdW-DF2 force constants of an adsorbate by finite differences in our DFT code (82 atoms): 640 s on 16 vCPUs (Intel Xeon)."]}